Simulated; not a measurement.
{"formula": "La2FePt3As4", "space_group": "P-4m2", "property": "relaxed structure and formation energy", "method": {"name": "r²SCAN", "program": "our DFT code", "known_error": "On magnetic metals in our tests, it missed measured formation enthalpies by 0.08 eV per atom and volumes by 2% on average. Its competing phases and elements may have used any of our builds. Put on one zero, their energies agreed within 0.13 meV per atom in nine of ten, but about one magnetic run in fifty ended in another state."}, "notes": ["A learned potential took the relaxation's first steps, and DFT finished it. No distortion of lower symmetry was looked for, except any that an order of spins or orbitals brings, so the crystal may be unstable against one.", "The values with spin–orbit coupling rest on a further run, with no atom moved and the spins started along c. All the others leave it out. In our tests on six compounds, our DFT code and VASP differed by 0.01 eV per atom on average in the coupling's effect on the formation energy.", "The hull is built from a list of measured and predicted phases of these elements, in the same method. Most of those were relaxed by a learned potential and then loosely by DFT, which in a few left the potential's cell as it was.", "In our tests the cohesive energies of 22 transition metals missed by 0.4 eV per atom on average, and a compound carries its elements' errors in proportion.", "The states at the Fermi level are averaged over about 0.1 eV.", "A label such as Pt1 counts that element's sites, in the structure's order.", "Our list of phases has no other structure of this formula, so none was compared.", "r²SCAN puts the magnetic metals Cr, Fe and Co too low in energy beside many of their compounds, so one that has been made can seem unstable, most of all where that element is among its competing phases. In our tests, the formation energies of CoSb, Co₂P, Zr₂Co, HfCo₂, FeGe, FeSi and Cr₃Si lay about 0.1 to 0.2 eV per atom above measured ones, but those of Pt's alloys with Cr or Fe (CrPt₃, FePt, FePt₃ and Fe₃Pt) lay about as far below.", "r²SCAN can give a metal moments that are too large, or that the real one lacks, and can choose the wrong order."], "caution": "Some of these results are doubtful; see the notes after them.", "values": {"formation_energy_eV_per_atom": -0.944, "energy_above_hull_meV_per_atom": 122, "cohesive_energy_eV_per_atom": 5.05, "band_gap_eV": 0.0, "states_at_fermi_level_per_eV_per_atom": 0.46, "unenhanced_sommerfeld_coefficient_mJ_per_K2_per_mol_of_atoms": 1.09, "density_g_per_cm3": 10.37, "volume_Å3_per_atom": 19.52, "magnetic_order": "antiferromagnetic", "kind_of_order_is_decided_in_this_method": true, "net_moment_μB_per_formula_unit": 0.0, "formation_energy_with_spin_orbit_eV_per_atom": -0.929, "band_gap_with_spin_orbit_eV": 0.0, "states_at_fermi_level_with_spin_orbit_per_eV_per_atom": 0.46, "dimensions_of_bonding": 3, "is_polar": false, "nearest_neighbours_Å": {"Pt–As": 2.51, "Fe–As": 2.55, "La–As": 3.32}, "neighbours": {"La": "8 As (4 at 3.32 and 4 at 3.37 Å), 2 Fe at 3.34 Å and 6 Pt (2 at 3.34 and 4 at 3.38 Å) [1 more As at 3.77 Å]", "Fe": "4 As at 2.55 Å, 4 Pt at 3.13 Å and 4 La at 3.34 Å [FeAs₄ tetrahedron, angles 104 to 121°]", "Pt1": "4 As at 2.55 Å, 4 Fe at 3.13 Å and 4 La at 3.34 Å [PtAs₄ tetrahedron, angles 104 to 121°]", "Pt2": "5 As (4 at 2.51 and 1 at 2.52 Å) and 4 La at 3.38 Å [distorted PtAs₅ square pyramid]", "As1 and As2": "4 Pt at 2.51 Å and 4 La at 3.32 Å", "As3": "3 Pt (1 at 2.52 and 2 at 2.55 Å), 2 Fe at 2.55 Å and 4 La at 3.37 Å"}, "shortest_distances_of_other_pairs_Å": {"Pt–Pt": 3.93}, "lowest_mixture_of_other_formulas": [{"formula": "LaPtAs", "space_group": "P6_3/mmc", "share_of_atoms": 0.5, "formation_energy_eV_per_atom": -1.473, "structure_is_by_analogy": true}, {"formula": "PtAs2", "space_group": "Pa-3", "share_of_atoms": 0.3, "formation_energy_eV_per_atom": -0.592, "structure_is_from": "the Materials Project"}, {"formula": "Fe5Pt", "space_group": "Cmmm", "share_of_atoms": 0.12, "formation_energy_eV_per_atom": -0.16, "structure_is_from": "Alexandria"}, {"formula": "La5Pt2As5", "space_group": "P-3m1", "share_of_atoms": 0.08, "formation_energy_eV_per_atom": -1.656, "structure_is_from": "our own calculations"}], "energy_above_that_mixture_meV_per_atom": 122}, "structure": {"cell": {"a": 4.43, "c": 9.946}, "sites": [["La", "2g", 0, 0.5, 0.2515], ["Fe", "1a", 0, 0, 0], ["Pt", "1b", 0.5, 0.5, 0], ["Pt", "2g", 0, 0.5, 0.6196], ["As", "1c", 0.5, 0.5, 0.5], ["As", "1d", 0, 0, 0.5], ["As", "2g", 0, 0.5, 0.8728]], "relaxed_in": "r²SCAN", "before_relaxation": {"source": "a calculated one from the Alexandria database", "space_group": "P-4m2", "cell": {"a": 4.433, "c": 10.001}, "sites": [["La", "2g", 0, 0.5, 0.249], ["Fe", "1a", 0, 0, 0], ["Pt", "1b", 0.5, 0.5, 0], ["Pt", "2g", 0, 0.5, 0.6227], ["As", "1c", 0.5, 0.5, 0.5], ["As", "1d", 0, 0, 0.5], ["As", "2g", 0, 0.5, 0.8748]]}}, "notes_on_the_results": {"notes": ["Through its 8 As, La shares faces with 4 La and 5 Pt, edges with 4 La, 2 Fe and 2 Pt, and corners with 4 La, 4 Fe and 8 Pt. Through its 4 As, Fe shares edges with 4 La and 4 Pt, and corners with 8 La, 4 Fe (Fe–As–Fe 121°) and 4 Pt. Through its 4 As, Pt1 shares edges with 4 La and 4 Fe, and corners with 8 La and 8 Pt (Pt–As–Pt 120 to 121°). Through its 5 As, Pt2 shares faces with 5 La, edges with 4 Pt, and corners with 4 La, 2 Fe and 6 Pt (Pt–As–Pt 120 to 124°).", "The formation energy is relative to double hcp La, ferromagnetic bcc Fe, fcc Pt and black As (not its usual form).", "In its magnetic order, a distortion shifts atoms by up to 0.05 Å, which is averaged out in the structure that is given."]}, "run_times": {"relaxation_and_ground_state": ["The learned potential PET-OMat, first guess at the structure, which DFT may not use (10 atoms): 6 s on 4 vCPUs (Intel Xeon).", "Our DFT code, r²SCAN single point, 5 runs (10 atoms): from 17 s (256 k-points, light settings) to 1.9 min (432 k-points, spin-polarised) on 4 vCPUs (Intel Xeon), summing to 4.2 min.", "Our DFT code, r²SCAN single point, 13 runs (spin-polarised): from 13 s (20 atoms, 128 k-points, light settings) to 6.4 min (40 atoms, 288 k-points) on 16 vCPUs, summing to 19 min.", "Our DFT code, r²SCAN relaxation, 5 runs (spin-polarised): from 20 s (10 atoms, 196 k-points, 5 steps) to 11 min (40 atoms, 49 k-points, 10 steps) on 16 vCPUs, summing to 16 min.", "Our DFT code, r²SCAN single point with band energies (40 atoms, 288 k-points, bands at 48 k-points, spin-polarised): 3.4 min on 16 vCPUs (AMD EPYC).", "Our DFT code, r²SCAN single point with density of states (40 atoms, 25 k-points, 200-point k-mesh for the density of states, spin-polarised): 52 s on 16 vCPUs (AMD EPYC).", "Our DFT code, r²SCAN+SOC single point with density of states (40 atoms, 25 k-points, 200-point k-mesh for the density of states): 6.2 min on 16 vCPUs (Intel Xeon).", "Together these used 12 vCPU-hours."]}}